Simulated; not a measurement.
{"formula": "SmMoO4Cl", "space_group": "C2/m", "property": "vacancy", "of": {"defect": "Cl vacancy", "charge": 0}, "method": {"name": "r²SCAN supercell, relaxed in a fixed cell", "program": "our DFT code", "known_error": "In 25 pure metals the vacancy's energy was 0.3 eV from the measured one on average and up to 1.1 eV off, and five vacancies other than O's in compounds with a gap were 0.2 to 1.1 eV too low; no alloy or metallic compound was checked, and of magnetic compounds only two oxides, whose O vacancies were 0.3 and 0.9 eV too high."}, "notes": ["It is in a supercell of 84 atoms that repeats every 10.4 Å.", "The 4f electrons of Sm are held in the core, so a vacancy's electrons or holes can't change their number here. If they do in the real crystal, the vacancy takes less energy.", "In the compound the chemical potential of Cl is at most its element's, and wherever it is lower, the vacancy costs less by as much.", "This functional tends to spread electrons that may really be localised, with a distortion and a deep level, and no starting structure was made to localise a single one.", "Only the neutral defect was calculated, though in a crystal with a gap a charged one may cost less.", "The remaining notes are on the crystal's structure and ground state.", "Sm is calculated as trivalent, with its 4f electrons held in the core, so their moment and levels are left out. Its PAW file is pslibrary's, regenerated with an added f projector that was set by agreement with VASP.", "Sm's empty 4f level may really lie below the conduction band, and narrow the gap.", "The gap in r²SCAN is usually too narrow, unless a real 4f level lies inside it."], "values": {"formation_energy_with_its_atom_put_in_its_element_eV": 3.16, "the_same_with_no_atom_moved_eV": 3.92, "element_as": "Cl₂ molecules", "change_of_net_moment_without_4f_moments_muB": 0.8}, "structure": {"cell": {"a": 10.383, "b": 7.38, "c": 6.918, "beta": 106.84}, "sites": [["Sm", "4i", 0.2229, 0, 0.1125], ["Mo", "4i", 0.3626, 0, 0.7324], ["O", "4i", 0.2947, 0, 0.4709], ["O", "4i", 0.4617, 0, 0.2053], ["O", "8j", 0.1969, 0.3142, 0.1513], ["Cl", "4i", 0.0104, 0, 0.7621]], "relaxed_in": "r²SCAN", "starting_structure": "a calculated one from the Materials Project"}, "ground_state": {"method": "r²SCAN", "program": "our DFT code", "energy_above_hull_meV_per_atom": 0, "magnetic_order_without_4f_moments": "none"}, "notes_on_the_results": {"notes": ["Relaxing moves the nearest atoms: 2 Sm by 0.20 Å outwards on average; 3 O by 0.18 Å inwards on average.", "The crystal's gap in r²SCAN is 3.07 eV, and the vacancy leaves 1.0 electrons in the conduction band or near it. In so small a cell, the vacancy's energy can lie 0.5 eV from a lone one's.", "A learned potential (PET-OMat) gave DFT its first guess, and found no other low minimum by pushing the atoms around this vacancy. From the undistorted crystal, DFT reached the same energy."]}, "run_times": {"this_property": ["The learned potential PET-OMat, relaxations of a supercell with a vacancy (83 atoms, 1 defect position): 1.9 min on 16 vCPUs (AMD EPYC).", "Our DFT code, r²SCAN relaxation in a fixed cell, 5 runs (5 k-points): from 31 s (84 atoms, 6 steps) to 1.9 min (83 atoms, spin-polarised, 8 steps) on 16 vCPUs (AMD EPYC), summing to 4.7 min.", "Our DFT code, r²SCAN single point, 7 runs (83 atoms, spin-polarised): from 31 s (5 k-points) to 94 s (12 k-points) on 16 vCPUs (AMD EPYC), summing to 5.2 min.", "Our DFT code, r²SCAN single point, 2 runs (14 atoms): 11 s (30 k-points) and 12 s (72 k-points) on 4 vCPUs (AMD EPYC).", "Together these used 3.2 vCPU-hours.", "Its runs, timed or not, include those on the perfect crystal, but not any shared ones behind its element's energy."]}}